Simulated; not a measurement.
{"formula": "C5H6N6S4", "space_group": "P-1", "property": "relaxed structure and formation energy", "method": {"name": "r²SCAN+rVV10", "program": "dft", "known_error": "On molecular and organic crystals with hydrogen in our tests, none with a Hubbard U, it put 14 formation energies 0.1 eV per atom below their measured enthalpies, and made volumes 5% too small, on average. Its competing phases and elements may have used any of our builds. Put on one zero, their energies agreed within 0.13 meV per atom in nine of ten, but about one magnetic run in fifty ended in another state."}, "notes": ["The hull is built from a list of measured and predicted phases of these elements, in the same method. Most of those were relaxed by a learned potential and then loosely by DFT, which in a few left the potential's cell as it was.", "The formation energy leaves out zero-point energy, which matters with so much hydrogen, and in our tests those of compounds rich in N–H bonds lay 0.06 to 0.19 eV per atom below their measured enthalpies.", "The cohesive energy is relative to free atoms, and not to free molecules.", "An organic compound can lie far above the hull and still keep, since its bonds change only over high barriers.", "The groups are judged by their atoms' distances, and leave out bonds to metals.", "A label such as C1 counts that element's sites, in the structure's order.", "The formation energy is relative to graphite, H₂ molecules, N₂ molecules and orthorhombic S₈.", "Our list of phases has no other structure of this formula, so none was compared.", "In a crystal of molecules, the gap in r²SCAN+rVV10 was typically 35 to 45% narrower than by G₀W₀ in our tests."], "values": {"formation_energy_eV_per_atom": 0.069, "energy_above_hull_meV_per_atom": 240, "cohesive_energy_eV_per_atom": 4.39, "band_gap_eV": 2.61, "gap_is_direct": false, "least_direct_gap_eV": 2.7, "density_g_per_cm3": 1.88, "volume_Å3_per_atom": 11.69, "magnetic_order": "none", "covalent_groups_of_non_metals_per_formula_unit": {"C5H6N6S4": 1}, "dimensions_of_bonding": 0, "is_polar": false, "nearest_neighbours_Å": {"H–N": 1.01, "C–H": 1.09, "C–N": 1.3, "C–S": 1.74}, "neighbours": {"C1 and C3": "2 N at 1.33 Å (124° apart) and 1 S at 1.74 Å", "C2 and C5": "1 N at 1.30 Å and 2 S at 1.74 to 1.75 Å", "C4": "2 H at 1.09 Å (108° apart) and 2 S at 1.82 Å (S–C–S 118°)", "H1 and H2": "1 C at 1.09 Å", "H3, H4 and H5": "1 N at 1.02 to 1.03 Å, facing 1 N at 1.92 to 1.93 Å (N–H···N 170 to 177°)", "H6": "1 N at 1.01 Å, facing 1 N at 2.40 Å (N–H···N 142°)", "N1, N2, N3 and N5": "1 C at 1.30 to 1.33 Å and 1 N at 1.35 to 1.36 Å (C–N–N 113 to 114°)", "N4 and N6": "2 H at 1.01 to 1.03 Å (118 to 120° apart) and 1 C at 1.33 Å", "S1, S2, S3 and S4": "2 C at 1.74 to 1.82 Å (87 to 102° apart)"}, "lowest_mixture_of_other_formulas": [{"formula": "(NH4)2S5", "space_group": "P2_1/c", "share_of_atoms": 0.536, "formation_energy_eV_per_atom": -0.3, "structure_is_from": "the Materials Project"}, {"formula": "C", "share_of_atoms": 0.238}, {"formula": "N2", "space_group": "P4_2/mnm", "share_of_atoms": 0.214, "formation_energy_eV_per_atom": -0.047, "structure_is_from": "the Materials Project"}, {"formula": "S", "share_of_atoms": 0.012}], "energy_above_that_mixture_meV_per_atom": 240}, "measured": ["The calculation began from the structure of COD 2219518 (doi:10.1107/S1600536808030122).", "Measured: volume 12.37 Å³/atom (298 K, diffraction)."], "structure": {"cell": {"a": 5.373, "b": 7.089, "c": 13.403, "alpha": 82.73, "beta": 88.88, "gamma": 75.85}, "sites": [["C", "2i", 0.0946, 0.3148, 0.3279], ["C", "2i", 0.1324, 0.0621, 0.7641], ["C", "2i", 0.1437, 0.8043, 0.3784], ["C", "2i", 0.1693, 0.1853, 0.9492], ["C", "2i", 0.1799, 0.5013, 0.8089], ["H", "2i", 0.0382, 0.7578, 0.0587], ["H", "2i", 0.2128, 0.1286, 0.0282], ["H", "2i", 0.2244, 0.1739, 0.4644], ["H", "2i", 0.2828, 0.6837, 0.5178], ["H", "2i", 0.4405, 0.1256, 0.3648], ["H", "2i", 0.505, 0.6549, 0.4193], ["N", "2i", 0.0973, 0.1198, 0.5972], ["N", "2i", 0.1417, 0.5994, 0.6444], ["N", "2i", 0.2522, 0.0464, 0.679], ["N", "2i", 0.2776, 0.211, 0.3917], ["N", "2i", 0.2919, 0.4965, 0.7219], ["N", "2i", 0.3322, 0.7216, 0.4449], ["S", "2i", 0.1373, 0.3572, 0.1984], ["S", "2i", 0.194, 0.8281, 0.2493], ["S", "2i", 0.2776, 0.9736, 0.8813], ["S", "2i", 0.3266, 0.3858, 0.9227]], "relaxed_in": "r²SCAN+rVV10", "before_relaxation": {"source": "a measured one from the Crystallography Open Database", "space_group": "P-1", "cell": {"a": 5.457, "b": 7.316, "c": 13.623, "alpha": 81.75, "beta": 88.86, "gamma": 74.86}, "sites": [["C", "2i", 0.0953, 0.3057, 0.3283], ["C", "2i", 0.134, 0.0762, 0.7677], ["C", "2i", 0.1362, 0.7931, 0.3752], ["C", "2i", 0.1626, 0.2001, 0.9487], ["C", "2i", 0.1727, 0.5096, 0.8078], ["H", "2i", 0.017, 0.7468, 0.0668], ["H", "2i", 0.1787, 0.1567, 0.0195], ["H", "2i", 0.2482, 0.1837, 0.4541], ["H", "2i", 0.2912, 0.7013, 0.5037], ["H", "2i", 0.4246, 0.1472, 0.3701], ["H", "2i", 0.474, 0.6646, 0.4216], ["N", "2i", 0.1021, 0.133, 0.6025], ["N", "2i", 0.1355, 0.6086, 0.6452], ["N", "2i", 0.2564, 0.0596, 0.6857], ["N", "2i", 0.2775, 0.1997, 0.3917], ["N", "2i", 0.2853, 0.5026, 0.7234], ["N", "2i", 0.3224, 0.7099, 0.4413], ["S", "2i", 0.139, 0.3484, 0.201], ["S", "2i", 0.1892, 0.8172, 0.2481], ["S", "2i", 0.2746, 0.9921, 0.8853], ["S", "2i", 0.3188, 0.3924, 0.9212]]}}, "notes_on_the_results": {"notes": ["DFT reaches this structure both by itself and after a learned potential has taken the relaxation's first steps. No distortion of lower symmetry was looked for, except any that an order of spins or orbitals brings, so the crystal may be unstable against one.", "Its volume ends 5% smaller than in the measured structure from which it began. The calculation leaves out thermal and zero-point expansion.", "The strongest bonds, judged by their lengths, form separate C₅H₆N₆S₄ groups, and the shortest contact between those is H–N at 1.92 Å. Between atoms other than H it is N–N at 2.95 Å.", "The relaxed crystal is itself among the listed phases, and the Materials Project or the COD lists a sample in its space group.", "No moments survive from a start with parallel spins.", "The band gap is indirect, from the zone-boundary point k = (0, 0.5, 0) to the zone-boundary point k = (0.5, 0, 0). The least direct gap lies at the zone-boundary point k = (0.5, 0, 0). Here k is in the reciprocal axes of the conventional cell."]}, "run_times": {"relaxation_and_ground_state": ["The learned potential PET-MAD, first guess at the structure, which DFT may not use (42 atoms): 56 s on 4 vCPUs (AMD EPYC).", "r²SCAN+rVV10 single point, 2 runs (42 atoms, 24 k-points, spin-polarised): 13 s each on 16 vCPUs (AMD EPYC).", "r²SCAN+rVV10 relaxation, 4 runs (42 atoms): from 10 s (24 k-points, 2 steps) to 31 s (24 k-points, 13 steps) on 16 vCPUs (AMD EPYC), summing to 85 s.", "r²SCAN+rVV10 single point with band energies, 2 runs (42 atoms, 24 k-points): 11 s (bands at 29 k-points) and 17 s (bands at 83 k-points) on 16 vCPUs (AMD EPYC).", "Together these used 41 vCPU-minutes."]}}